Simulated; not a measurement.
{"formula": "La3IrBiO", "space_group": "P2_1/m", "property": "orbital make-up of the electronic states", "method": {"name": "r²SCAN+rVV10, with Löwdin's projections of the states", "program": "our DFT code", "known_error": "In our tests on 61 crystals, our DFT code and VASP agreed within 0.05 eV on a centre and 1 point on a share nine times in ten, but another choice of orbitals often changes a share by 10 to 60% of itself, and typically moves a centre by 0.1 eV, or by 0.3 for an early metal's d and 0.7 for a metal's p."}, "notes": ["Our DFT code projects the states on free atoms' orbitals, made orthogonal by Löwdin's method, and our own script averages over energy, so counts and shares are approximate.", "A shell's centre is the mean energy of the middle 80% of its filled states, over all its element's atoms, and its marks are the means around their 10% and 90% points. Its count includes its share of the bonds, so a formally empty shell has one too.", "What a shell has below the lowest energy that is counted, as in the 2s bands of N, O and F, is left out, so its count can be short.", "Energies are from the Fermi level, and states are counted down to −12 eV, or −17 for Bi 6s. A shell may have gaps between its marks, so its centre is a mean and needn't be a level. Weight in a distant band can pull a mark far out, and the centre too.", "Densities of states are of both spins, and are converged to about 5%, except beside narrow peaks and in dips. Those at the Fermi level are averaged over about 0.1 eV, so beside a steep edge they take in its tail.", "The rest of the states lies in shells that aren't named, such as most elements' outer s, or in no orbital, as between the atoms. Most metals' empty p shells aren't projected on, so their neighbours' counts and shares take in part of that weight.", "The d shell of La is wide enough to take in part of the neighbours' states, so its weight in the filled states and at the Fermi level can be too high.", "The f shell of La is empty in the free atom, so its count is mixed in from other states, and its weight in the filled states and at the Fermi level depends much on the projection.", "These states are calculated without spin–orbit coupling, which would split Bi 6p and Ir 5d."], "values": {"filled_shells": {"La 5d": {"electrons_per_atom": 1.8, "centre_eV": -2.78, "lower_mark_eV": -5.5, "upper_mark_eV": -0.5}, "La 4f": {"electrons_per_atom": 0.2, "centre_eV": -2.45, "lower_mark_eV": -4.8, "upper_mark_eV": -0.7}, "Ir 5d": {"electrons_per_atom": 8.1, "centre_eV": -2.51, "lower_mark_eV": -3.1, "upper_mark_eV": -1.9}, "Bi 6s": {"electrons_per_atom": 1.6, "centre_eV": -10.35, "lower_mark_eV": -10.5, "upper_mark_eV": -9.9}, "Bi 6p": {"electrons_per_atom": 3.7, "centre_eV": -1.72, "lower_mark_eV": -2.9, "upper_mark_eV": -0.8}, "O 2p": {"electrons_per_atom": 4.6, "centre_eV": -4.74, "lower_mark_eV": -5.1, "upper_mark_eV": -3.7}}, "states_at_the_fermi_level_per_eV_per_atom": 0.61, "mean_states_per_eV_per_atom_in_ranges_from_the_fermi_level": {"−1.5 to 0 eV": 0.4, "−0.3 to 0 eV": 0.52, "0 to 0.3 eV": 0.48, "0 to 1.5 eV": 0.7}, "shares_at_the_fermi_level_percent": {"La 5d": 61, "Bi 6p": 8, "La 4f": 5, "Ir 5d": 2, "O 2p": 1, "the rest": 22}, "states_at_the_fermi_level_per_eV_per_atom_of_its_element": {"La 5d": 0.75, "La 4f": 0.058, "Ir 5d": 0.089, "Bi 6s": 0.015, "Bi 6p": 0.29, "O 2p": 0.048}}, "structure": {"cell": {"a": 8.994, "b": 4.284, "c": 9.397, "beta": 103.87}, "sites": [["La", "2e", 0.0648, 0.25, 0.3455], ["La", "2e", 0.3263, 0.25, 0.973], ["La", "2e", 0.6259, 0.25, 0.3516], ["Ir", "2e", 0.1584, 0.25, 0.654], ["Bi", "2e", 0.6801, 0.25, 0.7339], ["O", "2e", 0.5848, 0.25, 0.0927]], "relaxed_in": "r²SCAN+rVV10", "starting_structure": "a calculated one from the Alexandria database"}, "ground_state": {"method": "r²SCAN+rVV10", "program": "our DFT code", "energy_above_hull_meV_per_atom": 83, "magnetic_order": "none"}, "notes_on_the_results": {"notes": ["Within 1.5 eV of the Fermi level the density of states, per eV and atom and averaged over about 0.1 eV, is highest (1.16) at −1.40 eV. Within 1.5 eV of the Fermi level it is lowest (0.14) at −0.95 eV."]}, "run_times": {"this_property": ["Our DFT code, r²SCAN+rVV10 single point with density of states (12 atoms, 128 k-points, 960-point k-mesh for the density of states): 77 s on 16 vCPUs (AMD EPYC)."]}}